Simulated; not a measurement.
{"material": "Hf₂Au on ZnTe(110)", "family": "metallic compounds on III–V and II–VI semiconductors", "design": {"semiconductor": "ZnTe", "face": "(110)", "contact": "Hf2Au"}, "name": "Hf₂Au on ZnTe(110)", "semiconductor": "ZnTe", "semiconductor_face": "(110)", "contact": "Hf2Au", "contact_structure": "relaxed from COD 1510176", "contact_space_group": "I4/mmm", "spin": "none, so any magnetic order is left out", "terminating_element": null, "segregated_element": null, "method": "Periodic cells of alternating semiconductor and contact, each with two interfaces and its own orientation of the contact, which takes the strain. The learned potential PET-MAD chose each cell's endings and arrangement. Our DFT code then relaxed all but the semiconductor's middle in r²SCAN (PAW, 480 eV). A barrier joins r²SCAN's Fermi level to the bulk's HSE06 band edges through the electrostatic potential in that middle, with spin–orbit coupling in the valence edge. It and the interface energy are means of the cell's two interfaces. The interface energy is against the bulk semiconductor and the strained contact, whose strain energy is the learned potential's, at the chemical potentials given, which are in the middle of any range that is left free, and against the pure element for any added atoms. That with no reservoir has each cell at the potentials that favour it least, of those that the two crystals allow. A relaxation has settled once its forces are under 0.12 eV/Å and the next step promises under 0.03 eV, or once they are under 0.35 eV/Å and two steps have gained under 0.03 eV.", "check_against_measurements": {"summary": "This method failed its comparison with measurements on such contacts. Against 47 published barriers of cleanly laid contacts on III–V crystals, nearly all pure metals and two on an antimony-covered face, it was 0.30 eV off (root mean square), and 0.19 eV too low on average. The difference between two contacts on one crystal was 0.22 eV off, which is worse than the 0.17 eV of predicting none, though the difference between two semiconductors under one metal did beat that. These compounds, the ordered alloys and interface energies are unchecked. So these values are this method's, and aren't known to be a real contact's.", "properties": {}}, "notes": ["every interface is clean and at 0 K; the search lets the outer 3 to 4 Å of each crystal mix, which for a reactive metal can take up most or all of the contact, as that may be only 11 Å thick", "the search is short and can miss the lowest arrangement, and the barriers have no image lowering or band bending", "the k-mesh is shifted to leave out the zone's centre, so states at a band's very edge aren't sampled; a negative barrier means that the Fermi level lies in the band, and its size is rough", "VASP supplied the band edges' small steps from the k-mesh to the true extrema, and the spin–orbit shift", "the comparison with measurements above has no II–VI crystal; in a separate one, electron barriers on ZnS, ZnTe and CdTe were nearly 0.4 eV too low"], "caution": "Some of these results are doubtful; see the notes after them.", "electron_barrier_eV": 0.84, "hole_barrier_eV": 1.12, "hse06_band_gap_eV": 1.96, "interface_energy_J_per_m2": 0.62, "interface_energy_with_no_reservoir_J_per_m2": 1.2, "values_are": "means over the cells", "cells_without_a_result": 0, "barrier_standard_error_eV": 0.1, "barrier_standard_error_is": "from these cells' scatter", "chemical_potentials_against_the_elements_eV": {"Zn": -0.57, "Te": -0.57, "Hf": -0.35, "Au": -0.69}, "cells": [{"contact_face": "(101)", "contact_strains_percent": [5.2, -3.7], "area_angstrom2": 79.3, "formula": "Au16Hf40Te41Zn34", "electron_barrier_eV": 1.0, "hole_barrier_eV": 0.96, "interface_energy_J_per_m2": 0.47, "rough_electron_barriers_at_the_semiconductors_upper_and_lower_faces_from_the_field_in_its_middle_eV": [0.86, 1.14], "k_mesh": [4, 4, 1], "largest_force_eV_per_angstrom": 0.087, "relaxation_settled": true, "thickest_mixed_layer_angstrom": 1.4, "contact_atoms": 56, "contact_atoms_over_3.6_angstrom_from_the_semiconductors": 33, "structure_from_the_learned_potential": {"lattice_angstrom": [[4.324, 6.115, 0.0], [-8.647, 6.115, 0.0], [-0.809, -2.548, 42.44]], "species": ["Hf", "Hf", "Hf", "Hf", "Au", "Au", "Au", "Au", "Hf", "Hf", "Hf", "Hf", "Hf", "Zn", "Hf", "Hf", "Te", "Te", "Hf", "Te", "Te", "Te", "Te", "Te", "Zn", "Te", "Zn", "Zn", "Zn", "Te", "Te", "Zn", "Te", "Zn", "Te", "Zn", "Zn", "Zn", "Te", "Te", "Te", "Te", "Te", "Zn", "Zn", "Zn", "Te", "Te", "Te", "Zn", "Zn", "Zn", "Te", "Te", "Te", "Zn", "Zn", "Zn", "Te", "Te", "Te", "Zn", "Zn", "Zn", "Te", "Te", "Te", "Zn", "Zn", "Zn", "Te", "Te", "Te", "Zn", "Zn", "Zn", "Te", "Te", "Te", "Zn", "Zn", "Zn", "Zn", "Zn", "Zn", "Te", "Te", "Te", "Te", "Te", "Te", "Hf", "Hf", "Hf", "Hf", "Hf", "Hf", "Hf", "Hf", "Au", "Au", "Au", "Au", "Hf", "Hf", "Hf", "Hf", "Hf", "Hf", "Hf", "Hf", "Au", "Au", "Au", "Au", "Hf", "Hf", "Hf", "Hf", "Hf", "Hf", "Hf", "Hf", "Au", "Au", "Au", "Au", "Hf", "Hf", "Hf", "Hf"], "cartesian_positions_angstrom": [[-3.737, 5.682, -19.427], [-7.007, 5.688, -19.478], [2.654, 5.567, -19.426], [-0.615, 5.524, -19.222], [-1.079, 9.717, -18.394], [1.514, 3.003, -18.29], [-4.218, 9.768, -18.293], [-1.4, 3.045, -17.994], [1.128, 7.159, -17.389], [-2.208, 7.28, -17.272], [0.012, 0.79, -17.274], [-5.375, 7.029, -17.244], [-3.356, 4.419, -16.677], [-0.6, 5.062, -16.343], [2.431, 4.647, -16.179], [-2.506, 10.705, -16.144], [-4.255, 8.732, -15.194], [-0.276, 8.195, -15.109], [-1.689, 2.292, -14.864], [-4.359, 12.223, -14.458], [-4.789, 5.532, -14.502], [0.408, 4.162, -14.037], [-2.134, 7.633, -12.001], [-2.233, 1.614, -11.987], [-0.036, 6.051, -11.899], [-6.44, 7.879, -11.877], [-4.352, 6.398, -11.585], [0.067, 0.395, -11.488], [-2.152, 9.062, -9.8], [-4.368, 4.558, -9.738], [-4.282, 10.7, -9.731], [-2.178, 3.109, -9.729], [0.002, 4.587, -9.715], [-6.472, 9.207, -9.655], [2.164, 7.644, -7.596], [-4.326, 6.097, -7.566], [-4.306, 12.23, -7.56], [-0.013, 6.129, -7.556], [-2.178, 7.639, -7.564], [-6.472, 7.643, -7.537], [-4.324, 4.586, -5.405], [-4.324, 10.701, -5.405], [0.0, 4.586, -5.405], [-2.162, 9.172, -5.405], [-6.486, 9.172, -5.405], [-2.162, 3.057, -5.405], [-2.162, 7.643, -3.243], [-6.486, 7.643, -3.243], [-2.162, 1.529, -3.243], [-4.324, 6.115, -3.243], [-8.647, 6.115, -3.243], [0.0, 6.115, -3.243], [-4.324, 4.586, -1.081], [-4.324, 10.701, -1.081], [0.0, 4.586, -1.081], [-2.162, 9.172, -1.081], [-6.486, 9.172, -1.081], [-2.162, 3.057, -1.081], [-2.162, 7.643, 1.081], [-6.486, 7.643, 1.081], [-2.162, 1.529, 1.081], [-4.324, 6.115, 1.081], [-8.647, 6.115, 1.081], [0.0, 6.115, 1.081], [-4.324, 4.586, 3.243], [-4.324, 10.701, 3.243], [0.0, 4.586, 3.243], [-2.162, 9.172, 3.243], [-6.486, 9.172, 3.243], [-2.162, 3.057, 3.243], [-2.162, 7.643, 5.405], [-6.486, 7.643, 5.405], [-2.162, 1.529, 5.405], [-4.324, 6.115, 5.405], [-8.647, 6.115, 5.405], [0.0, 6.115, 5.405], [-4.365, 10.631, 7.519], [0.006, 4.546, 7.508], [-4.276, 4.587, 7.539], [-2.144, 9.219, 7.546], [-2.146, 3.017, 7.592], [-6.507, 9.074, 7.618], [0.021, 6.154, 9.53], [-4.25, 6.2, 9.58], [4.251, 6.018, 9.633], [-6.543, 7.526, 9.821], [-2.152, 1.558, 9.866], [-2.063, 7.831, 9.911], [-0.012, 4.466, 11.591], [-4.801, 10.462, 11.693], [-3.806, 4.668, 11.694], [-6.783, 8.432, 12.685], [-3.355, 7.974, 12.672], [-0.387, 8.005, 12.696], [-1.624, 2.256, 12.796], [1.569, 5.714, 13.75], [-1.782, 5.558, 13.76], [-5.264, 5.93, 13.851], [-8.338, 6.101, 13.84], [-2.061, 9.56, 14.705], [-5.05, 9.322, 14.822], [0.187, 3.287, 14.863], [-3.401, 3.546, 14.959], [-0.196, 7.18, 15.778], [-3.359, 7.196, 15.806], [-1.42, 1.259, 15.926], [-6.726, 7.437, 16.006], [1.672, 4.82, 16.804], [-3.815, 11.048, 16.815], [-1.653, 4.804, 16.864], [-4.999, 4.952, 16.919], [-1.879, 8.629, 17.863], [-3.164, 2.662, 17.942], [-4.966, 8.579, 17.906], [0.105, 2.715, 17.964], [-6.605, 6.488, 19.021], [-3.272, 6.386, 18.96], [3.169, 6.411, 18.932], [-0.02, 6.329, 18.908], [1.781, 3.96, 19.927], [-3.633, 10.141, 19.92], [-1.564, 3.992, 20.027], [-4.8, 4.023, 19.976], [-1.691, 7.695, 20.994], [1.424, 7.775, 20.973], [-4.968, 7.809, 20.968], [0.197, 1.83, 21.025], [-6.352, 5.554, 22.072], [-3.175, 5.541, 22.105], [3.319, 5.517, 22.026], [0.08, 5.495, 22.119]]}, "structure_relaxed_in_r2scan": {"lattice_angstrom": [[4.324, 6.115, 0.0], [-8.647, 6.115, 0.0], [-0.841, -2.506, 42.464]], "species": ["Hf", "Hf", "Hf", "Hf", "Au", "Au", "Au", "Au", "Hf", "Hf", "Hf", "Hf", "Hf", "Zn", "Hf", "Hf", "Te", "Te", "Hf", "Te", "Te", "Te", "Te", "Te", "Zn", "Te", "Zn", "Zn", "Zn", "Te", "Te", "Zn", "Te", "Zn", "Te", "Zn", "Zn", "Zn", "Te", "Te", "Te", "Te", "Te", "Zn", "Zn", "Zn", "Te", "Te", "Te", "Zn", "Zn", "Zn", "Te", "Te", "Te", "Zn", "Zn", "Zn", "Te", "Te", "Te", "Zn", "Zn", "Zn", "Te", "Te", "Te", "Zn", "Zn", "Zn", "Te", "Te", "Te", "Zn", "Zn", "Zn", "Te", "Te", "Te", "Zn", "Zn", "Zn", "Zn", "Zn", "Zn", "Te", "Te", "Te", "Te", "Te", "Te", "Hf", "Hf", "Hf", "Hf", "Hf", "Hf", "Hf", "Hf", "Au", "Au", "Au", "Au", "Hf", "Hf", "Hf", "Hf", "Hf", "Hf", "Hf", "Hf", "Au", "Au", "Au", "Au", "Hf", "Hf", "Hf", "Hf", "Hf", "Hf", "Hf", "Hf", "Au", "Au", "Au", "Au", "Hf", "Hf", "Hf", "Hf"], "cartesian_positions_angstrom": [[-3.738, 5.63, -19.467], [-7.002, 5.636, -19.488], [2.679, 5.549, -19.449], [-0.57, 5.516, -19.272], [-1.085, 9.698, -18.374], [1.506, 2.969, -18.333], [-4.256, 9.77, -18.23], [-1.464, 3.058, -18.116], [1.114, 7.164, -17.426], [-2.206, 7.245, -17.287], [0.0, 0.843, -17.332], [-5.364, 7.075, -17.3], [-3.38, 4.439, -16.656], [-0.638, 5.037, -16.365], [2.36, 4.611, -16.268], [-2.534, 10.735, -16.21], [-4.244, 8.72, -15.229], [-0.203, 8.156, -15.117], [-1.58, 2.391, -14.946], [-4.411, 12.238, -14.552], [-4.867, 5.543, -14.522], [0.447, 4.236, -14.031], [-2.144, 7.665, -11.99], [-2.204, 1.644, -12.012], [-0.019, 6.107, -11.912], [-6.446, 7.849, -11.884], [-4.336, 6.445, -11.451], [0.043, 0.409, -11.432], [-2.154, 9.056, -9.789], [-4.358, 4.54, -9.695], [-4.292, 10.688, -9.712], [-2.157, 3.102, -9.764], [0.008, 4.608, -9.724], [-6.491, 9.199, -9.672], [2.17, 7.655, -7.598], [-4.328, 6.106, -7.559], [-4.311, 12.231, -7.561], [-0.004, 6.133, -7.564], [-2.174, 7.639, -7.551], [-6.477, 7.65, -7.538], [-4.324, 4.586, -5.405], [-4.324, 10.701, -5.405], [0.0, 4.586, -5.405], [-2.162, 9.172, -5.405], [-6.486, 9.172, -5.405], [-2.162, 3.057, -5.405], [-2.162, 7.643, -3.243], [-6.486, 7.643, -3.243], [-2.162, 1.529, -3.243], [-4.324, 6.115, -3.243], [-8.647, 6.115, -3.243], [0.0, 6.115, -3.243], [-4.324, 4.586, -1.081], [-4.324, 10.701, -1.081], [0.0, 4.586, -1.081], [-2.162, 9.172, -1.081], [-6.486, 9.172, -1.081], [-2.162, 3.057, -1.081], [-2.162, 7.643, 1.081], [-6.486, 7.643, 1.081], [-2.162, 1.529, 1.081], [-4.324, 6.115, 1.081], [-8.647, 6.115, 1.081], [0.0, 6.115, 1.081], [-4.324, 4.586, 3.243], [-4.324, 10.701, 3.243], [0.0, 4.586, 3.243], [-2.162, 9.172, 3.243], [-6.486, 9.172, 3.243], [-2.162, 3.057, 3.243], [-2.162, 7.643, 5.405], [-6.486, 7.643, 5.405], [-2.162, 1.529, 5.405], [-4.324, 6.115, 5.405], [-8.647, 6.115, 5.405], [0.0, 6.115, 5.405], [-4.368, 10.61, 7.494], [0.007, 4.561, 7.514], [-4.276, 4.594, 7.539], [-2.139, 9.214, 7.581], [-2.14, 3.017, 7.619], [-6.523, 9.06, 7.652], [0.018, 6.17, 9.561], [-4.274, 6.2, 9.622], [4.227, 6.022, 9.606], [-6.568, 7.499, 9.818], [-2.15, 1.556, 9.858], [-2.085, 7.835, 9.934], [-0.016, 4.488, 11.611], [-4.868, 10.471, 11.664], [-3.782, 4.63, 11.704], [-6.791, 8.385, 12.711], [-3.396, 8.05, 12.692], [-0.375, 8.036, 12.716], [-1.571, 2.242, 12.804], [1.546, 5.761, 13.747], [-1.788, 5.608, 13.759], [-5.238, 5.911, 13.83], [-8.326, 6.027, 13.829], [-2.058, 9.586, 14.64], [-5.067, 9.329, 14.779], [0.199, 3.291, 14.83], [-3.386, 3.545, 14.928], [-0.185, 7.234, 15.81], [-3.379, 7.245, 15.815], [-1.379, 1.261, 15.936], [-6.738, 7.447, 15.989], [1.648, 4.827, 16.773], [-3.824, 11.035, 16.805], [-1.651, 4.819, 16.825], [-4.988, 4.93, 16.873], [-1.834, 8.595, 17.865], [-3.158, 2.691, 17.956], [-4.937, 8.558, 17.895], [0.044, 2.756, 17.968], [-6.607, 6.484, 19.014], [-3.277, 6.378, 18.946], [3.172, 6.402, 18.94], [-0.001, 6.337, 18.91], [1.788, 3.916, 19.909], [-3.64, 10.132, 19.916], [-1.539, 4.005, 20.024], [-4.802, 4.024, 19.965], [-1.665, 7.671, 20.954], [1.395, 7.865, 20.972], [-4.902, 7.745, 20.938], [0.191, 1.832, 21.054], [-6.364, 5.566, 22.08], [-3.146, 5.542, 22.138], [3.313, 5.526, 22.012], [0.102, 5.52, 22.092]]}}, {"contact_face": "(001)", "contact_strains_percent": [0.4, -5.3], "area_angstrom2": 79.3, "formula": "Au18Hf48Te37Zn35", "electron_barrier_eV": 0.67, "hole_barrier_eV": 1.29, "interface_energy_J_per_m2": 0.82, "k_mesh": [4, 2, 1], "largest_force_eV_per_angstrom": 0.057, "relaxation_settled": true, "thickest_mixed_layer_angstrom": 0.0, "contact_atoms": 66, "contact_atoms_over_3.6_angstrom_from_the_semiconductors": 48, "structure_from_the_learned_potential": {"lattice_angstrom": [[0.0, 6.115, 0.0], [-12.971, 0.0, 0.0], [2.597, 1.501, 42.842]], "species": ["Hf", "Hf", "Hf", "Hf", "Hf", "Hf", "Hf", "Hf", "Hf", "Hf", "Hf", "Hf", "Hf", "Hf", "Hf", "Hf", "Au", "Te", "Zn", "Te", "Te", "Zn", "Te", "Te", "Te", "Te", "Zn", "Zn", "Zn", "Zn", "Te", "Te", "Zn", "Te", "Zn", "Te", "Te", "Te", "Zn", "Zn", "Zn", "Te", "Te", "Te", "Zn", "Zn", "Zn", "Te", "Te", "Te", "Zn", "Zn", "Zn", "Te", "Te", "Te", "Zn", "Zn", "Zn", "Te", "Te", "Te", "Zn", "Zn", "Zn", "Te", "Te", "Te", "Zn", "Zn", "Zn", "Zn", "Zn", "Te", "Te", "Te", "Zn", "Zn", "Zn", "Zn", "Te", "Te", "Te", "Te", "Te", "Te", "Zn", "Zn", "Zn", "Au", "Hf", "Hf", "Hf", "Hf", "Hf", "Hf", "Hf", "Hf", "Hf", "Hf", "Hf", "Hf", "Hf", "Hf", "Hf", "Hf", "Au", "Au", "Au", "Au", "Au", "Au", "Au", "Au", "Hf", "Hf", "Hf", "Hf", "Hf", "Hf", "Hf", "Hf", "Hf", "Hf", "Hf", "Hf", "Hf", "Hf", "Hf", "Hf", "Au", "Au", "Au", "Au", "Au", "Au", "Au", "Au"], "cartesian_positions_angstrom": [[-11.839, 5.055, -16.754], [-8.48, 1.998, -16.732], [-2.104, 2.008, -16.588], [-8.46, 5.047, -16.66], [-5.278, 2.006, -16.552], [-2.114, 5.065, -16.561], [-11.846, 2.004, -16.636], [-5.273, 5.058, -16.498], [-10.148, 0.472, -14.706], [-10.146, 3.507, -14.68], [-13.371, 0.488, -14.535], [-13.386, 3.526, -14.532], [-3.679, 0.495, -14.382], [-6.972, 0.457, -14.43], [-3.689, 3.522, -14.364], [-6.972, 3.533, -14.408], [-2.129, 5.091, -12.66], [-11.601, 5.063, -12.704], [-5.421, 5.089, -12.456], [-8.946, 1.95, -12.496], [-5.417, 1.975, -12.32], [-8.333, 5.108, -12.407], [-1.714, 2.006, -12.298], [-4.262, 4.725, -9.873], [-8.556, 4.581, -9.76], [-0.089, 4.713, -9.648], [-2.131, 3.108, -9.701], [-6.314, 3.092, -9.694], [-10.858, 3.452, -9.237], [-4.318, 6.093, -7.573], [-2.209, 1.555, -7.586], [-10.81, 1.487, -7.555], [-8.602, 0.011, -7.57], [-6.454, 1.53, -7.605], [-0.074, 6.147, -7.494], [0.0, 4.586, -5.405], [-8.647, 4.586, -5.405], [-4.324, 4.586, -5.405], [-10.809, 3.057, -5.405], [-6.486, 3.057, -5.405], [-2.162, 3.057, -5.405], [-10.809, 1.529, -3.243], [-6.486, 1.529, -3.243], [-2.162, 1.529, -3.243], [-8.647, 0.0, -3.243], [-4.324, 0.0, -3.243], [0.0, 0.0, -3.243], [-8.647, 4.586, -1.081], [-4.324, 4.586, -1.081], [0.0, 4.586, -1.081], [-6.486, 3.057, -1.081], [-2.162, 3.057, -1.081], [-10.809, 3.057, -1.081], [-6.486, 1.529, 1.081], [-2.162, 1.529, 1.081], [-10.809, 1.529, 1.081], [-4.324, 0.0, 1.081], [0.0, 0.0, 1.081], [-8.647, 0.0, 1.081], [-4.324, 4.586, 3.243], [0.0, 4.586, 3.243], [-8.647, 4.586, 3.243], [-2.162, 3.057, 3.243], [-10.809, 3.057, 3.243], [-6.486, 3.057, 3.243], [-2.162, 1.529, 5.405], [-10.809, 1.529, 5.405], [-6.486, 1.529, 5.405], [0.0, 0.0, 5.405], [-8.647, 0.0, 5.405], [-4.324, 0.0, 5.405], [-2.168, 3.084, 7.53], [-6.479, 3.083, 7.532], [-12.966, 4.548, 7.546], [-8.654, 4.548, 7.546], [-4.325, 4.614, 7.572], [-10.81, 3.008, 7.59], [-0.095, 0.02, 9.593], [-8.542, 0.023, 9.591], [-4.32, 0.102, 9.641], [-10.808, 1.413, 9.739], [-2.166, 1.668, 9.775], [-6.476, 1.673, 9.778], [-8.09, 4.985, 12.068], [-0.562, 4.986, 12.078], [-4.323, 5.02, 12.094], [-7.865, 2.013, 12.226], [-0.807, 2.008, 12.242], [-10.824, 2.045, 12.35], [-4.32, 2.019, 12.396], [-6.047, 0.454, 14.076], [-2.614, 0.45, 14.092], [-6.05, 3.523, 14.09], [-2.61, 3.52, 14.106], [-9.253, 0.462, 14.3], [-12.377, 0.46, 14.314], [-9.269, 3.474, 14.317], [-12.361, 3.474, 14.329], [-4.337, 1.981, 16.148], [-4.339, 5.04, 16.197], [-7.512, 1.974, 16.296], [-1.141, 1.973, 16.31], [-7.531, 5.036, 16.317], [-1.122, 5.035, 16.331], [-10.8, 5.031, 16.388], [-10.799, 1.962, 16.457], [-2.79, 3.503, 18.225], [-12.481, 3.507, 18.262], [-9.108, 3.505, 18.276], [-5.898, 3.502, 18.237], [-2.791, 0.454, 18.226], [-12.482, 0.444, 18.271], [-9.106, 0.444, 18.284], [-5.899, 0.452, 18.242], [-1.123, 5.032, 20.181], [-10.803, 5.03, 20.196], [-7.528, 5.029, 20.246], [-4.336, 5.033, 20.24], [-1.117, 1.976, 20.178], [-10.803, 1.976, 20.203], [-7.534, 1.975, 20.245], [-4.336, 1.975, 20.24], [-2.682, 3.501, 22.301], [-12.464, 3.503, 22.273], [-9.205, 3.501, 22.325], [-5.923, 3.5, 22.352], [-2.679, 0.446, 22.297], [-12.457, 0.445, 22.275], [-9.206, 0.444, 22.313], [-5.93, 0.445, 22.357], [-4.227, 1.965, 24.27], [-1.091, 1.971, 24.284], [-10.899, 1.979, 24.252], [-7.573, 1.974, 24.285], [-4.225, 5.039, 24.265], [-1.092, 5.04, 24.281], [-10.901, 5.032, 24.248], [-7.572, 5.03, 24.273]]}, "structure_relaxed_in_r2scan": {"lattice_angstrom": [[0.0, 6.115, 0.0], [-12.971, 0.0, 0.0], [2.534, 1.511, 42.913]], "species": ["Hf", "Hf", "Hf", "Hf", "Hf", "Hf", "Hf", "Hf", "Hf", "Hf", "Hf", "Hf", "Hf", "Hf", "Hf", "Hf", "Au", "Te", "Zn", "Te", "Te", "Zn", "Te", "Te", "Te", "Te", "Zn", "Zn", "Zn", "Zn", "Te", "Te", "Zn", "Te", "Zn", "Te", "Te", "Te", "Zn", "Zn", "Zn", "Te", "Te", "Te", "Zn", "Zn", "Zn", "Te", "Te", "Te", "Zn", "Zn", "Zn", "Te", "Te", "Te", "Zn", "Zn", "Zn", "Te", "Te", "Te", "Zn", "Zn", "Zn", "Te", "Te", "Te", "Zn", "Zn", "Zn", "Zn", "Zn", "Te", "Te", "Te", "Zn", "Zn", "Zn", "Zn", "Te", "Te", "Te", "Te", "Te", "Te", "Zn", "Zn", "Zn", "Au", "Hf", "Hf", "Hf", "Hf", "Hf", "Hf", "Hf", "Hf", "Hf", "Hf", "Hf", "Hf", "Hf", "Hf", "Hf", "Hf", "Au", "Au", "Au", "Au", "Au", "Au", "Au", "Au", "Hf", "Hf", "Hf", "Hf", "Hf", "Hf", "Hf", "Hf", "Hf", "Hf", "Hf", "Hf", "Hf", "Hf", "Hf", "Hf", "Au", "Au", "Au", "Au", "Au", "Au", "Au", "Au"], "cartesian_positions_angstrom": [[-11.77, 5.04, -16.741], [-8.41, 1.986, -16.674], [-2.06, 2.0, -16.568], [-8.382, 5.035, -16.651], [-5.223, 2.0, -16.542], [-2.085, 5.055, -16.58], [-11.778, 1.992, -16.688], [-5.218, 5.052, -16.464], [-10.09, 0.474, -14.701], [-10.087, 3.48, -14.669], [-13.316, 0.496, -14.573], [-13.327, 3.492, -14.555], [-3.604, 0.497, -14.357], [-6.95, 0.45, -14.407], [-3.606, 3.513, -14.333], [-6.957, 3.527, -14.382], [-1.961, 5.089, -12.719], [-11.571, 5.063, -12.699], [-5.404, 5.087, -12.473], [-8.94, 1.918, -12.414], [-5.381, 1.986, -12.324], [-8.302, 5.105, -12.414], [-1.695, 2.002, -12.258], [-4.342, 4.717, -9.866], [-8.638, 4.593, -9.768], [-0.15, 4.724, -9.653], [-2.19, 3.108, -9.738], [-6.397, 3.136, -9.636], [-10.927, 3.458, -9.238], [-4.349, 6.082, -7.591], [-2.247, 1.559, -7.584], [-10.844, 1.491, -7.549], [-8.638, 0.011, -7.594], [-6.487, 1.518, -7.583], [-0.115, 6.153, -7.507], [0.0, 4.586, -5.405], [-8.647, 4.586, -5.405], [-4.324, 4.586, -5.405], [-10.809, 3.057, -5.405], [-6.486, 3.057, -5.405], [-2.162, 3.057, -5.405], [-10.809, 1.529, -3.243], [-6.486, 1.529, -3.243], [-2.162, 1.529, -3.243], [-8.647, 0.0, -3.243], [-4.324, 0.0, -3.243], [0.0, 0.0, -3.243], [-8.647, 4.586, -1.081], [-4.324, 4.586, -1.081], [0.0, 4.586, -1.081], [-6.486, 3.057, -1.081], [-2.162, 3.057, -1.081], [-10.809, 3.057, -1.081], [-6.486, 1.529, 1.081], [-2.162, 1.529, 1.081], [-10.809, 1.529, 1.081], [-4.324, 0.0, 1.081], [0.0, 0.0, 1.081], [-8.647, 0.0, 1.081], [-4.324, 4.586, 3.243], [0.0, 4.586, 3.243], [-8.647, 4.586, 3.243], [-2.162, 3.057, 3.243], [-10.809, 3.057, 3.243], [-6.486, 3.057, 3.243], [-2.162, 1.529, 5.405], [-10.809, 1.529, 5.405], [-6.486, 1.529, 5.405], [0.0, 0.0, 5.405], [-8.647, 0.0, 5.405], [-4.324, 0.0, 5.405], [-2.173, 3.084, 7.543], [-6.474, 3.084, 7.545], [-12.961, 4.533, 7.526], [-8.657, 4.533, 7.526], [-4.324, 4.636, 7.589], [-10.809, 2.997, 7.598], [-0.098, -0.002, 9.585], [-8.547, -0.001, 9.586], [-4.322, 0.159, 9.683], [-10.809, 1.377, 9.691], [-2.116, 1.688, 9.778], [-6.529, 1.689, 9.782], [-8.048, 5.017, 12.085], [-0.597, 5.018, 12.084], [-4.322, 5.007, 12.048], [-7.929, 2.017, 12.24], [-0.719, 2.018, 12.238], [-10.813, 2.067, 12.262], [-4.323, 2.007, 12.393], [-6.012, 0.449, 14.058], [-2.631, 0.45, 14.055], [-6.016, 3.522, 14.082], [-2.626, 3.522, 14.081], [-9.275, 0.462, 14.298], [-12.346, 0.462, 14.299], [-9.296, 3.474, 14.295], [-12.331, 3.475, 14.301], [-4.32, 1.975, 16.196], [-4.318, 5.04, 16.202], [-7.506, 1.98, 16.269], [-1.148, 1.978, 16.274], [-7.526, 5.039, 16.289], [-1.126, 5.043, 16.294], [-10.808, 5.031, 16.431], [-10.811, 1.97, 16.44], [-2.774, 3.504, 18.278], [-12.532, 3.509, 18.263], [-9.073, 3.507, 18.26], [-5.897, 3.503, 18.263], [-2.765, 0.449, 18.305], [-12.528, 0.446, 18.276], [-9.075, 0.446, 18.264], [-5.9, 0.451, 18.278], [-1.096, 5.032, 20.236], [-10.795, 5.03, 20.225], [-7.558, 5.032, 20.266], [-4.345, 5.029, 20.262], [-1.097, 1.978, 20.242], [-10.794, 1.978, 20.226], [-7.556, 1.977, 20.272], [-4.344, 1.976, 20.27], [-2.696, 3.503, 22.333], [-12.428, 3.505, 22.317], [-9.199, 3.502, 22.354], [-5.954, 3.502, 22.376], [-2.698, 0.447, 22.322], [-12.429, 0.448, 22.312], [-9.2, 0.448, 22.353], [-5.95, 0.448, 22.369], [-4.22, 1.966, 24.322], [-1.111, 1.972, 24.295], [-10.92, 1.974, 24.332], [-7.55, 1.968, 24.386], [-4.224, 5.037, 24.301], [-1.111, 5.043, 24.295], [-10.921, 5.036, 24.336], [-7.542, 5.028, 24.369]]}}, {"contact_face": "(101)", "contact_strains_percent": [5.2, -3.7], "area_angstrom2": 79.3, "formula": "Au14Hf33Te40Zn34", "electron_barrier_eV": 0.85, "hole_barrier_eV": 1.1, "interface_energy_J_per_m2": 0.58, "k_mesh": [4, 4, 1], "largest_force_eV_per_angstrom": 0.075, "relaxation_settled": true, "thickest_mixed_layer_angstrom": 2.0, "contact_atoms": 47, "contact_atoms_over_3.6_angstrom_from_the_semiconductors": 24, "structure_from_the_learned_potential": {"lattice_angstrom": [[4.324, 6.115, 0.0], [-8.647, 6.115, 0.0], [1.782, -3.002, 39.283]], "species": ["Hf", "Hf", "Hf", "Hf", "Au", "Au", "Au", "Au", "Hf", "Hf", "Hf", "Hf", "Hf", "Hf", "Hf", "Hf", "Te", "Zn", "Te", "Te", "Zn", "Te", "Te", "Hf", "Te", "Zn", "Zn", "Te", "Te", "Zn", "Te", "Zn", "Te", "Zn", "Te", "Zn", "Zn", "Te", "Te", "Te", "Te", "Zn", "Zn", "Zn", "Te", "Te", "Te", "Zn", "Zn", "Zn", "Te", "Te", "Te", "Zn", "Zn", "Zn", "Te", "Te", "Te", "Zn", "Zn", "Zn", "Te", "Te", "Te", "Zn", "Zn", "Zn", "Te", "Te", "Te", "Zn", "Zn", "Zn", "Zn", "Te", "Te", "Zn", "Zn", "Te", "Zn", "Zn", "Te", "Zn", "Te", "Te", "Te", "Te", "Zn", "Au", "Te", "Te", "Au", "Hf", "Hf", "Hf", "Hf", "Hf", "Hf", "Hf", "Hf", "Au", "Au", "Au", "Au", "Hf", "Hf", "Hf", "Hf", "Hf", "Hf", "Hf", "Hf", "Au", "Au", "Au", "Au", "Hf", "Hf", "Hf", "Hf"], "cartesian_positions_angstrom": [[-6.539, 7.322, -18.309], [1.042, 4.291, -18.288], [-5.345, 4.097, -18.121], [-0.015, 7.171, -18.007], [-0.322, 1.967, -17.148], [-2.188, 5.373, -17.121], [-3.494, 11.28, -17.1], [-2.984, 8.287, -16.97], [-5.706, 9.336, -16.17], [2.048, 6.249, -16.001], [-4.791, 6.253, -16.127], [-3.494, 3.133, -15.907], [-0.14, 4.186, -15.493], [-1.197, 7.081, -15.03], [-1.99, 9.993, -14.869], [-7.412, 7.216, -14.86], [-4.579, 11.022, -13.954], [-4.514, 7.944, -13.928], [-1.51, 2.199, -13.868], [-3.999, 5.026, -13.603], [1.772, 3.49, -13.541], [0.345, 5.677, -12.962], [-2.327, 8.298, -12.458], [-1.877, 4.183, -11.824], [-6.773, 7.602, -11.818], [-0.758, 1.358, -11.105], [-2.178, 9.442, -9.958], [-4.438, 10.919, -9.91], [-4.078, 4.524, -9.845], [2.148, 3.179, -9.666], [-0.122, 4.589, -9.546], [-2.118, 2.679, -9.534], [-2.21, 7.815, -7.736], [-4.237, 6.105, -7.597], [-6.45, 7.617, -7.604], [-4.267, 12.147, -7.578], [-0.158, 6.209, -7.458], [2.149, 7.474, -7.382], [-4.324, 4.586, -5.405], [-4.324, 10.701, -5.405], [0.0, 4.586, -5.405], [-2.162, 9.172, -5.405], [-6.486, 9.172, -5.405], [-2.162, 3.057, -5.405], [-2.162, 7.643, -3.243], [-6.486, 7.643, -3.243], [-2.162, 1.529, -3.243], [-4.324, 6.115, -3.243], [-8.647, 6.115, -3.243], [0.0, 6.115, -3.243], [-4.324, 4.586, -1.081], [-4.324, 10.701, -1.081], [0.0, 4.586, -1.081], [-2.162, 9.172, -1.081], [-6.486, 9.172, -1.081], [-2.162, 3.057, -1.081], [-2.162, 7.643, 1.081], [-6.486, 7.643, 1.081], [-2.162, 1.529, 1.081], [-4.324, 6.115, 1.081], [-8.647, 6.115, 1.081], [0.0, 6.115, 1.081], [-4.324, 4.586, 3.243], [-4.324, 10.701, 3.243], [0.0, 4.586, 3.243], [-2.162, 9.172, 3.243], [-6.486, 9.172, 3.243], [-2.162, 3.057, 3.243], [-2.162, 7.643, 5.405], [-6.486, 7.643, 5.405], [-2.162, 1.529, 5.405], [-4.324, 6.115, 5.405], [-8.647, 6.115, 5.405], [0.0, 6.115, 5.405], [-2.159, 9.254, 7.47], [-4.317, 10.694, 7.541], [-0.014, 4.556, 7.556], [-6.488, 9.18, 7.545], [-2.144, 3.013, 7.59], [-4.305, 4.583, 7.626], [-4.425, 6.351, 9.565], [-8.483, 6.164, 9.605], [-2.177, 7.689, 9.609], [-0.022, 6.171, 9.6], [2.242, 7.502, 9.696], [-6.514, 7.87, 9.831], [-0.94, 5.05, 11.944], [-3.951, 10.721, 11.961], [-2.602, 7.778, 12.231], [-0.801, 1.772, 12.201], [-4.811, 5.921, 12.58], [0.558, 8.637, 12.785], [-5.989, 8.876, 12.792], [-1.963, 9.862, 13.936], [-7.491, 6.756, 13.843], [0.277, 3.626, 14.049], [-0.814, 6.662, 14.284], [-3.886, 7.59, 14.882], [-4.963, 10.592, 14.838], [-3.005, 4.571, 14.816], [-1.841, 1.487, 14.816], [1.225, 5.421, 15.983], [-6.615, 8.589, 16.124], [-5.902, 5.658, 16.065], [-0.499, 8.754, 16.156], [-2.018, 6.52, 17.081], [-3.097, 9.585, 17.062], [0.063, 0.488, 16.926], [-0.973, 3.58, 16.872], [1.619, 7.477, 17.976], [-3.866, 4.477, 17.983], [-4.854, 7.428, 18.077], [2.768, 4.328, 18.188], [-6.858, 5.493, 19.002], [0.72, 2.391, 19.043], [0.066, 5.346, 19.03], [-0.964, 8.361, 19.094], [-2.862, 6.453, 20.128], [-3.87, 9.408, 20.208], [3.617, 6.375, 20.26], [-1.903, 3.44, 20.018]]}, "structure_relaxed_in_r2scan": {"lattice_angstrom": [[4.324, 6.115, 0.0], [-8.647, 6.115, 0.0], [1.806, -3.026, 39.331]], "species": ["Hf", "Hf", "Hf", "Hf", "Au", "Au", "Au", "Au", "Hf", "Hf", "Hf", "Hf", "Hf", "Hf", "Hf", "Hf", "Te", "Zn", "Te", "Te", "Zn", "Te", "Te", "Hf", "Te", "Zn", "Zn", "Te", "Te", "Zn", "Te", "Zn", "Te", "Zn", "Te", "Zn", "Zn", "Te", "Te", "Te", "Te", "Zn", "Zn", "Zn", "Te", "Te", "Te", "Zn", "Zn", "Zn", "Te", "Te", "Te", "Zn", "Zn", "Zn", "Te", "Te", "Te", "Zn", "Zn", "Zn", "Te", "Te", "Te", "Zn", "Zn", "Zn", "Te", "Te", "Te", "Zn", "Zn", "Zn", "Zn", "Te", "Te", "Zn", "Zn", "Te", "Zn", "Zn", "Te", "Zn", "Te", "Te", "Te", "Te", "Zn", "Au", "Te", "Te", "Au", "Hf", "Hf", "Hf", "Hf", "Hf", "Hf", "Hf", "Hf", "Au", "Au", "Au", "Au", "Hf", "Hf", "Hf", "Hf", "Hf", "Hf", "Hf", "Hf", "Au", "Au", "Au", "Au", "Hf", "Hf", "Hf", "Hf"], "cartesian_positions_angstrom": [[-6.566, 7.329, -18.286], [1.033, 4.276, -18.314], [-5.397, 4.137, -18.14], [0.001, 7.205, -18.071], [-0.345, 1.972, -17.148], [-2.132, 5.413, -17.156], [-3.554, 11.281, -17.135], [-3.029, 8.291, -16.952], [-5.691, 9.325, -16.144], [2.028, 6.235, -16.006], [-4.755, 6.275, -16.116], [-3.442, 3.19, -15.974], [-0.111, 4.218, -15.51], [-1.039, 7.114, -15.116], [-2.004, 10.001, -14.956], [-7.431, 7.165, -14.932], [-4.598, 10.987, -13.935], [-4.601, 7.862, -13.822], [-1.527, 2.2, -13.919], [-3.988, 4.98, -13.616], [1.72, 3.45, -13.546], [0.303, 5.649, -12.924], [-2.317, 8.317, -12.522], [-1.863, 4.146, -11.894], [-6.797, 7.604, -11.766], [-0.75, 1.316, -11.038], [-2.154, 9.465, -10.063], [-4.451, 10.921, -9.883], [-4.055, 4.505, -9.832], [2.127, 3.179, -9.651], [-0.122, 4.568, -9.492], [-2.091, 2.701, -9.5], [-2.206, 7.839, -7.742], [-4.209, 6.104, -7.61], [-6.433, 7.61, -7.586], [-4.258, 12.156, -7.579], [-0.166, 6.222, -7.472], [2.151, 7.471, -7.362], [-4.324, 4.586, -5.405], [-4.324, 10.701, -5.405], [0.0, 4.586, -5.405], [-2.162, 9.172, -5.405], [-6.486, 9.172, -5.405], [-2.162, 3.057, -5.405], [-2.162, 7.643, -3.243], [-6.486, 7.643, -3.243], [-2.162, 1.529, -3.243], [-4.324, 6.115, -3.243], [-8.647, 6.115, -3.243], [0.0, 6.115, -3.243], [-4.324, 4.586, -1.081], [-4.324, 10.701, -1.081], [0.0, 4.586, -1.081], [-2.162, 9.172, -1.081], [-6.486, 9.172, -1.081], [-2.162, 3.057, -1.081], [-2.162, 7.643, 1.081], [-6.486, 7.643, 1.081], [-2.162, 1.529, 1.081], [-4.324, 6.115, 1.081], [-8.647, 6.115, 1.081], [0.0, 6.115, 1.081], [-4.324, 4.586, 3.243], [-4.324, 10.701, 3.243], [0.0, 4.586, 3.243], [-2.162, 9.172, 3.243], [-6.486, 9.172, 3.243], [-2.162, 3.057, 3.243], [-2.162, 7.643, 5.405], [-6.486, 7.643, 5.405], [-2.162, 1.529, 5.405], [-4.324, 6.115, 5.405], [-8.647, 6.115, 5.405], [0.0, 6.115, 5.405], [-2.173, 9.258, 7.478], [-4.331, 10.688, 7.522], [-0.005, 4.576, 7.55], [-6.504, 9.16, 7.573], [-2.108, 3.0, 7.602], [-4.291, 4.56, 7.578], [-4.395, 6.45, 9.359], [-8.517, 6.141, 9.613], [-2.169, 7.744, 9.635], [-0.007, 6.181, 9.629], [2.243, 7.535, 9.708], [-6.515, 7.829, 9.839], [-0.916, 5.102, 11.923], [-3.962, 10.698, 11.989], [-2.547, 7.694, 12.287], [-0.821, 1.697, 12.266], [-4.826, 5.954, 12.693], [0.561, 8.67, 12.815], [-6.086, 9.011, 12.806], [-1.95, 9.832, 14.001], [-7.487, 6.804, 13.876], [0.184, 3.655, 14.098], [-0.824, 6.644, 14.323], [-3.932, 7.588, 14.934], [-4.982, 10.598, 14.897], [-3.022, 4.569, 14.888], [-1.89, 1.474, 14.84], [1.234, 5.378, 15.979], [-6.566, 8.572, 16.129], [-5.966, 5.648, 16.109], [-0.479, 8.717, 16.183], [-2.021, 6.515, 17.125], [-3.075, 9.571, 17.099], [0.083, 0.498, 16.945], [-0.968, 3.563, 16.936], [1.595, 7.456, 18.007], [-3.875, 4.458, 18.005], [-4.862, 7.417, 18.089], [2.767, 4.355, 18.168], [-6.895, 5.532, 19.019], [0.753, 2.412, 19.048], [0.057, 5.339, 19.104], [-0.958, 8.351, 19.148], [-2.884, 6.447, 20.174], [-3.896, 9.43, 20.243], [3.619, 6.414, 20.254], [-1.898, 3.418, 20.071]]}}], "notes_on_the_results": {"notes": ["in cells 1 and 3 the two interfaces together are rich in the semiconductor's anions, as the search could choose among a face's endings and add atoms; a real contact with fewer to draw on could have another barrier", "in 1 of its 3 cells the two crystals have mixed, so the interface isn't abrupt: the barrier there is that of the mixed layer found, and not of the contact's own crystal and face, and the interface energy includes the heat of that reaction, as far as this thin cell and short search let it go", "the search could add or remove atoms at the chemical potentials given, as if from a reservoir, and the interface energy includes what that gained; had the two crystals been their only source, with pure elements left over, the same cells would give 1.20 J/m², or less if those elements reacted in turn", "the calculated gap is 0.2 to 0.4 eV narrower than the measured one"]}, "run_times": ["structure search with the learned potential PET-MAD, 3 runs (121 to 138 atoms): 721 to 818 s each on 16 vCPUs (AMD EPYC).", "r²SCAN relaxation in our DFT code, 3 runs (121 to 138 atoms): 366 to 1,240 s each on 16 vCPUs (Intel Xeon).", "r²SCAN single point in our DFT code (131 atoms): 605 s on 60 vCPUs (AMD EPYC).", "r²SCAN single point in our DFT code (138 atoms): 503 s on 16 vCPUs (Intel Xeon).", "r²SCAN single point in our DFT code (121 atoms): 274 s on 60 vCPUs (Intel Xeon)."]}